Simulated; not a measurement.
{"formula": "Sr3In4Ge4", "space_group": "Immm", "property": "Bader charges", "method": {"name": "r²SCAN, with Bader's analysis of the density", "program": "our DFT code", "known_error": "In our tests on over 100 crystals, our DFT code's and VASP's mean charges of an element differed by 0.01 e in the median, and by about 0.3 e at most, in perchlorates, where our DFT code's match a calculation with all the electrons."}, "notes": ["Sites are numbered by element in the order of the structure's list, and are given only where an element's atoms differ by 0.05 e or more.", "A Bader charge is not an oxidation state: in a salt it's usually smaller, and in an alloy it also counts how the atoms share the space.", "Our own script averages the atoms' charges, and gives any maximum of the density on a bond between two like atoms of a non-metal or metalloid to those atoms.", "Electrons between the atoms, as in an electride, count as an atom's unless the density has a maximum there."], "values": {"mean_charges_e": {"Sr": 1.37, "In": -0.03, "Ge": -1.0}, "charges_of_unlike_sites_e": {"Sr1": 1.41, "Sr2": 1.35, "Ge1": -1.16, "Ge2": -0.83}, "mean_basin_volumes_Å3": {"Sr": 20.9, "In": 27.1, "Ge": 31.1}}, "structure": {"cell": {"a": 4.913, "b": 7.814, "c": 15.393}, "sites": [["Sr", "2a", 0, 0, 0], ["Sr", "4j", 0.5, 0, 0.38], ["In", "8l", 0, 0.2989, 0.3281], ["Ge", "4h", 0, 0.1715, 0.5], ["Ge", "4i", 0, 0, 0.2146]], "relaxed_in": "r²SCAN", "starting_structure": "a calculated one from the Alexandria database"}, "ground_state": {"method": "r²SCAN", "program": "our DFT code", "energy_above_hull_meV_per_atom": 101, "magnetic_order": "none"}, "run_times": {"this_property": ["Our DFT code, r²SCAN single point with Bader charges (11 atoms, 320 k-points): 29 s on 4 vCPUs (AMD EPYC)."]}}